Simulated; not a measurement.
{"formula": "CaIn5Bi2", "space_group": "Pbam", "property": "electric field gradients and quadrupole couplings", "method": {"name": "r²SCAN+rVV10", "program": "dft", "known_error": "In our tests on 74 crystals, 83 quadrupole couplings of various elements lay typically 10% from the measured ones, and within 25% four times in five, though small ones can be far off."}, "notes": ["The gradients are for atoms at rest. Vzz is the tensor's principal value of largest size. A coupling is the size of eQVzz/h, for the isotope's tabulated quadrupole moment Q (Stone, IAEA, INDC(NDS)-0833, 2021, and for Bi arXiv:2503.19488). A site's number counts its element's sites in the structure's order. The gradients are calculated with harder PAW data than usual, which can change the gradients at elements other than Bi by about a tenth.", "Spin–orbit coupling is left out, which can move the gradients at and beside In and Bi. In our tests it moved some heavy elements' by next to nothing, and Bi's in Bi₂Se₃ by over half."], "caution": "Some of these results are doubtful; see the notes after them.", "values": {"sites": {"Ca": {"Vzz_1e21_V_per_m2": -0.43, "asymmetry": 0.51, "isotope": "43Ca", "quadrupole_coupling_size_MHz": 0.428, "highest_NQR_line_MHz": 0.089}, "In1": {"Vzz_1e21_V_per_m2": -9.23, "asymmetry": 0.83, "isotope": "115In", "quadrupole_coupling_size_MHz": 172, "highest_NQR_line_MHz": 27.0}, "In2": {"Vzz_1e21_V_per_m2": 3.97, "asymmetry": 0.25, "isotope": "115In", "quadrupole_coupling_size_MHz": 74.0, "highest_NQR_line_MHz": 12.3}, "In3": {"Vzz_1e21_V_per_m2": 4.14, "asymmetry": 0.88, "isotope": "115In", "quadrupole_coupling_size_MHz": 77.3, "highest_NQR_line_MHz": 12.0}, "Bi": {"Vzz_1e21_V_per_m2": 28.8, "asymmetry": 0.17, "Vzz_axis": "at 90° to its shortest bond (to In)", "isotope": "209Bi", "quadrupole_coupling_size_MHz": 294, "highest_NQR_line_MHz": 48.9}}}, "structure": {"cell": {"a": 7.046, "b": 14.227, "c": 4.421}, "sites": [["Ca", "2a", 0, 0, 0], ["In", "2c", 0, 0.5, 0], ["In", "4g", -0.0343, 0.2396, 0], ["In", "4h", 0.2173, 0.3732, 0.5], ["Bi", "4h", 0.2488, 0.6317, 0.5]], "relaxed_in": "r²SCAN+rVV10", "starting_structure": "a calculated one from the Alexandria database"}, "ground_state": {"method": "r²SCAN+rVV10", "program": "dft", "energy_above_hull_meV_per_atom": 64, "magnetic_order": "none"}, "notes_on_the_results": {"notes": ["By Löwdin's projections, Bi's p orbital along the axis of Vzz holds 0.98 electrons, and the two across it 1.12 each on average. These counts move charge from anions to cations, so they compare only between sites with like neighbours, and to about 0.03 electron. In our tests an imbalance of under 0.2 electron followed the gradient poorly.", "At Ca, In1, In2 and In3, a coarser mesh of k-points may change the gradient by up to a quarter, or by 0.04 × 10²¹ V/m² where it is small.", "Where the asymmetry is near 1, Vzz's sign and axis say little."]}, "run_times": {"this_property": ["r²SCAN+rVV10 single point with electric field gradients, 2 runs (16 atoms, 800 eV cutoff): 52 s (216 k-points) and 71 s (462 k-points) on 16 vCPUs (AMD EPYC).", "r²SCAN+rVV10 single point (16 atoms, 216 k-points): 20 s on 16 vCPUs (AMD EPYC).", "Together these used 38 vCPU-minutes."]}}